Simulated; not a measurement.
{"material": "amorphous P₀.₇Y₀.₃O₂.₂ on GaN", "family": "amorphous insulators on GaN and silicon carbide", "design": {"channel": "GaN", "host": "P", "guest": "Y", "share": 0.3, "nitrogen": 0}, "what": "one cell of amorphous P₀.₇Y₀.₃O₂.₂", "formula": "Y10O75P24", "method": "Quenched from the melt with the learned potential PET-MAD, which also gave the vibrations, and relaxed with its cell in r²SCAN (our DFT code). The gap with vibrations is from one snapshot, so its difference from the gap at rest is noisy. A gap is at Γ. It passes over one filled level for every 20 anions, and up to as many empty ones that are spread over fewer than ten atoms. The optical permittivity is from r²SCAN in VASP.", "check_against_measurements": {"summary": "Barriers for holes were compared with 18 photoemission values from three groups, mostly of simple oxides on GaN. A change of insulator within one group's values was 0.63 eV off, against 1.03 eV for predicting no change, but among the metal oxides alone it was hardly better than predicting no change. Barriers for electrons failed the same check (1.6 eV off, no better than no change), and oxynitrides, the interface's own dipole and the other properties are unchecked.", "properties": {"barrier for holes": {"bar": "missed, with an error in a change of 0.63 eV, where 0.5 was allowed and predicting no change gives 1.03", "least_change_taken_as_resolved": "0.65 eV"}}, "failed": {"barrier for electrons": "an error in a change of 1.63 eV, against a bar of 0.50 and 1.60 for predicting no change"}}, "known_limit": "Against 12 measured cases on GaN and SiC, ten of this method's conduction edges were within about 0.8 eV, as often high as low. MgO's was about 3 eV too low, and that of an oxide of Al and Ti 1.5 eV too high. So a change in the barrier for electrons between insulators was no better than predicting none.", "caveats": ["By our own rule, a cell is partly crystallised if its cations' strongest Bragg peak is over half a perfect crystal's. Glassy ones have 0.15 to 0.4 of it, and some lie between.", "The hybrid's gaps of these glasses can miss those of real films by about 2 eV either way. Silica's is 9.9 eV against a measured 8.9 (Afanas'ev and Stesmans, 2000), and MgO's barriers on GaN are 2.3 eV for holes and 0.1 for electrons, against a measured 1.2 and 2.8 (Supardan and colleagues, 2019)."], "quench_ps": 14.4, "partly_crystallised": false, "density_g_cm3": 2.913, "optical_permittivity_zz": 2.446, "gap_ev": {"r2scan": 5.843, "hse06": 6.959, "dielectric_dependent_pbe0": 9.347, "dielectric_dependent_pbe0_with_vibrations": 9.082}, "cations": {"P": {"anions_around": 4.0, "median_bond_angstrom": 1.528}, "Y": {"anions_around": 6.3, "median_bond_angstrom": 2.266}}, "largest_force_left_ev_angstrom": 0.053, "structure_from_learned_potential": {"lattice_angstrom": [[11.767, 0.0, 0.0], [0.0, 11.767, 0.0], [0.0, 0.0, 11.767]], "sites_fractional": [["P", 0.0594, 0.8431, 0.7366], ["O", 0.7158, 0.8301, 0.8582], ["O", 0.2527, 0.72, 0.4985], ["P", 0.2936, 0.3733, 0.8261], ["O", 0.1556, 0.5497, 0.4288], ["O", 0.3342, 0.8983, 0.8472], ["O", 0.8733, 0.6858, 0.802], ["O", 0.0537, 0.1352, 0.9301], ["O", 0.0299, 0.3398, 0.8656], ["O", 0.3832, 0.499, 0.4622], ["O", 0.0274, 0.5509, 0.8474], ["O", 0.1034, 0.1863, 0.3879], ["O", 0.9948, 0.1798, 0.7264], ["O", 0.7173, 0.278, 0.5639], ["O", 0.0678, 0.7315, 0.3839], ["P", 0.7999, 0.3239, 0.4795], ["O", 0.2454, 0.4782, 0.7737], ["O", 0.2067, 0.3091, 0.2578], ["P", 0.689, 0.5537, 0.4824], ["P", 0.4768, 0.4659, 0.3822], ["O", 0.2747, 0.3514, 0.949], ["P", 0.6875, 0.0199, 0.0462], ["P", 0.2744, 0.256, 0.6128], ["O", 0.5646, 0.8509, 0.5234], ["O", 0.6132, 0.3173, 0.8843], ["O", 0.8055, 0.987, 0.9952], ["O", 0.6833, 0.9428, 0.1596], ["O", 0.9427, 0.5402, 0.6471], ["Y", 0.4171, 0.8796, 0.0243], ["Y", 0.2817, 0.5611, 0.608], ["O", 0.574, 0.8999, 0.7288], ["O", 0.043, 0.845, 0.8624], ["O", 0.9257, 0.2844, 0.1083], ["P", 0.5063, 0.9192, 0.6142], ["P", 0.9274, 0.4101, 0.1448], ["O", 0.6579, 0.5178, 0.6109], ["Y", 0.9497, 0.0969, 0.0866], ["O", 0.7074, 0.0482, 0.4028], ["O", 0.8606, 0.2075, 0.896], ["O", 0.1089, 0.1315, 0.1782], ["Y", 0.0851, 0.3767, 0.4071], ["P", 0.2389, 0.6611, 0.1542], ["O", 0.4178, 0.0051, 0.1664], ["O", 0.583, 0.9936, 0.9783], ["P", 0.6056, 0.7971, 0.8096], ["P", 0.1862, 0.6718, 0.4025], ["Y", 0.7497, 0.3087, 0.008], ["Y", 0.0462, 0.077, 0.5738], ["O", 0.0023, 0.4696, 0.0398], ["P", 0.1152, 0.8649, 0.127], ["O", 0.6354, 0.6959, 0.7175], ["O", 0.504, 0.044, 0.5965], ["Y", 0.3442, 0.3892, 0.1264], ["P", 0.5784, 0.5785, 0.7011], ["P", 0.0372, 0.8637, 0.3706], ["O", 0.2201, 0.5371, 0.1408], ["P", 0.5289, 0.4116, 0.8841], ["O", 0.4076, 0.2195, 0.1603], ["O", 0.895, 0.0998, 0.4751], ["O", 0.2638, 0.2669, 0.7516], ["O", 0.8059, 0.4492, 0.1339], ["O", 0.9888, 0.4352, 0.2534], ["O", 0.7029, 0.1433, 0.0838], ["O", 0.2922, 0.7095, 0.7402], ["O", 0.1066, 0.8957, 0.2592], ["O", 0.5549, 0.7802, 0.1029], ["O", 0.9105, 0.8634, 0.362], ["O", 0.9245, 0.337, 0.5019], ["O", 0.5793, 0.5621, 0.4109], ["O", 0.058, 0.7108, 0.6981], ["O", 0.2178, 0.1439, 0.5913], ["Y", 0.873, 0.8128, 0.9498], ["O", 0.4871, 0.12, 0.3338], ["O", 0.77, 0.7564, 0.0922], ["O", 0.8695, 0.0858, 0.2604], ["O", 0.6708, 0.7736, 0.2799], ["O", 0.7602, 0.4508, 0.4394], ["O", 0.3829, 0.8722, 0.6371], ["O", 0.4459, 0.4802, 0.259], ["O", 0.2081, 0.3591, 0.5642], ["O", 0.4296, 0.3799, 0.8016], ["O", 0.1825, 0.8854, 0.6986], ["O", 0.5086, 0.7592, 0.8786], ["O", 0.2828, 0.11, 0.2976], ["O", 0.4884, 0.4516, 0.9972], ["O", 0.3982, 0.2611, 0.5819], ["O", 0.9999, 0.8982, 0.0809], ["P", 0.8177, 0.1121, 0.3732], ["P", 0.9824, 0.2058, 0.8507], ["O", 0.7835, 0.2489, 0.3666], ["O", 0.8441, 0.4429, 0.8975], ["O", 0.2542, 0.6886, 0.2888], ["O", 0.1207, 0.7276, 0.1282], ["P", 0.1723, 0.1824, 0.2763], ["O", 0.2183, 0.9136, 0.0764], ["P", 0.6679, 0.8048, 0.1544], ["P", 0.4069, 0.1126, 0.2337], ["Y", 0.7286, 0.8512, 0.4246], ["P", 0.9695, 0.449, 0.9106], ["O", 0.7502, 0.6632, 0.4826], ["O", 0.5929, 0.5143, 0.8154], ["O", 0.5362, 0.3559, 0.4077], ["O", 0.4614, 0.5823, 0.6595], ["P", 0.303, 0.8352, 0.7424], ["O", 0.3339, 0.7152, 0.0929], ["O", 0.9804, 0.9157, 0.6682], ["Y", 0.5503, 0.1906, 0.4895], ["P", 0.9628, 0.6192, 0.741], ["O", 0.092, 0.9324, 0.4605]]}, "structure_after_r2scan": {"lattice_angstrom": [[11.983, -0.221, 0.558], [-0.221, 11.723, -0.041], [0.558, -0.041, 11.524]], "sites_fractional": [["P", 0.0762, 0.8441, 0.7445], ["O", 0.7375, 0.8531, 0.8173], ["O", 0.2601, 0.7179, 0.4943], ["P", 0.3034, 0.3643, 0.8321], ["O", 0.1681, 0.5463, 0.4191], ["O", 0.3503, 0.8942, 0.8449], ["O", 0.8806, 0.6766, 0.7921], ["O", 0.03, 0.1364, 0.9158], ["O", 0.024, 0.3451, 0.8654], ["O", 0.3982, 0.4931, 0.4689], ["O", 0.0317, 0.5583, 0.854], ["O", 0.0891, 0.1901, 0.4001], ["O", 0.9852, 0.1961, 0.7157], ["O", 0.6924, 0.2853, 0.5583], ["O", 0.0752, 0.7268, 0.3966], ["P", 0.7895, 0.3288, 0.4792], ["O", 0.2665, 0.4726, 0.7832], ["O", 0.2034, 0.317, 0.2704], ["P", 0.6924, 0.5566, 0.4627], ["P", 0.4857, 0.463, 0.3726], ["O", 0.2742, 0.3385, 0.9576], ["P", 0.6916, 0.0181, 0.0635], ["P", 0.2674, 0.2552, 0.612], ["O", 0.5783, 0.8511, 0.5121], ["O", 0.6094, 0.3388, 0.9151], ["O", 0.8122, 0.992, 0.0088], ["O", 0.6783, 0.9317, 0.1753], ["O", 0.985, 0.5314, 0.6445], ["Y", 0.4191, 0.8807, 0.0215], ["Y", 0.2889, 0.5603, 0.6121], ["O", 0.576, 0.9058, 0.721], ["O", 0.0512, 0.8329, 0.8734], ["O", 0.9241, 0.2744, 0.1104], ["P", 0.5143, 0.9167, 0.6067], ["P", 0.9276, 0.3974, 0.1586], ["O", 0.6522, 0.5234, 0.5953], ["Y", 0.9649, 0.0897, 0.0947], ["O", 0.6971, 0.0547, 0.4089], ["O", 0.8447, 0.2193, 0.8913], ["O", 0.1127, 0.1389, 0.1844], ["Y", 0.0748, 0.3837, 0.4289], ["P", 0.2336, 0.6613, 0.1448], ["O", 0.3957, 0.0148, 0.1543], ["O", 0.5978, 0.9859, 0.9914], ["P", 0.6234, 0.81, 0.7969], ["P", 0.194, 0.6721, 0.4008], ["Y", 0.7438, 0.3086, 0.0263], ["Y", 0.0357, 0.0795, 0.5724], ["O", 0.0031, 0.4672, 0.0497], ["P", 0.1088, 0.8569, 0.1213], ["O", 0.6439, 0.7028, 0.7055], ["O", 0.4998, 0.0403, 0.591], ["Y", 0.3387, 0.3959, 0.131], ["P", 0.5788, 0.5867, 0.6946], ["P", 0.0407, 0.855, 0.376], ["O", 0.2142, 0.5356, 0.1442], ["P", 0.5251, 0.4226, 0.8891], ["O", 0.4064, 0.23, 0.1628], ["O", 0.8795, 0.0938, 0.4866], ["O", 0.2672, 0.2618, 0.754], ["O", 0.8084, 0.4352, 0.1601], ["O", 0.9872, 0.4171, 0.2655], ["O", 0.6956, 0.1403, 0.1077], ["O", 0.2856, 0.705, 0.75], ["O", 0.1083, 0.8897, 0.2567], ["O", 0.5265, 0.7855, 0.1306], ["O", 0.9171, 0.8482, 0.3697], ["O", 0.9047, 0.3437, 0.5167], ["O", 0.5899, 0.5583, 0.3923], ["O", 0.0728, 0.7154, 0.6937], ["O", 0.2053, 0.1443, 0.5935], ["Y", 0.8658, 0.821, 0.9335], ["O", 0.4752, 0.1126, 0.3242], ["O", 0.7318, 0.7553, 0.0541], ["O", 0.8702, 0.0699, 0.269], ["O", 0.6719, 0.7451, 0.2661], ["O", 0.7628, 0.451, 0.4243], ["O", 0.3964, 0.8533, 0.6316], ["O", 0.4494, 0.4831, 0.2534], ["O", 0.2054, 0.3602, 0.5729], ["O", 0.4406, 0.3653, 0.8066], ["O", 0.2002, 0.8881, 0.7068], ["O", 0.5369, 0.7707, 0.8885], ["O", 0.2726, 0.1197, 0.3069], ["O", 0.4646, 0.4792, 0.9908], ["O", 0.389, 0.2581, 0.5659], ["O", 0.9931, 0.886, 0.0904], ["P", 0.8143, 0.1107, 0.383], ["P", 0.9669, 0.2153, 0.8446], ["O", 0.7959, 0.2471, 0.3664], ["O", 0.8461, 0.4512, 0.9184], ["O", 0.2556, 0.6998, 0.2768], ["O", 0.1163, 0.7199, 0.1269], ["P", 0.1674, 0.1897, 0.2858], ["O", 0.209, 0.9111, 0.0589], ["P", 0.647, 0.7948, 0.1508], ["P", 0.396, 0.1187, 0.2306], ["Y", 0.7314, 0.8534, 0.3921], ["P", 0.9696, 0.4543, 0.9209], ["O", 0.7557, 0.6668, 0.4591], ["O", 0.5945, 0.517, 0.8055], ["O", 0.5417, 0.3516, 0.384], ["O", 0.4631, 0.5952, 0.6669], ["P", 0.3109, 0.8296, 0.7448], ["O", 0.3248, 0.7133, 0.066], ["O", 0.0, 0.9212, 0.6895], ["Y", 0.542, 0.1875, 0.4749], ["P", 0.9809, 0.6166, 0.7389], ["O", 0.0881, 0.9316, 0.4627]]}, "run_times": ["r²SCAN and HSE06 on the channel's crystal in our DFT code (4 atoms): 11 s on 16 vCPUs (Intel Xeon).", "melt, quench and vibrations of the glass with PET-MAD, 6 runs (109 atoms): 1,951 to 2,861 s each on 4 vCPUs (AMD EPYC).", "r²SCAN relaxation of the glass in our DFT code, 6 runs (109 atoms): 300 to 1,127 s each on 16 vCPUs (AMD EPYC, Intel Xeon).", "levels of the glass in our DFT code, once with HSE06 and twice with dielectric-dependent PBE0, 6 runs (109 atoms): 216 to 643 s each on 16 vCPUs (AMD EPYC, Intel Xeon).", "melt and quench of the insulator on the channel with PET-MAD, 10 runs (292 atoms): 1,308 to 1,960 s each on 16 vCPUs (AMD EPYC).", "r²SCAN relaxation of the stack in our DFT code, 10 runs (382 atoms): 491 to 900 s each on 16 vCPUs (AMD EPYC, Intel Xeon)."]}